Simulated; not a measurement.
{"formula": "KAsSe2", "space_group": "Cc", "property": "relaxed structure and ground state", "method": {"name": "optB88-vdW", "program": "VASP 6.6.1", "in_general": "The crystal is relaxed with density functional theory in VASP, a plane-wave PAW code, using optB88-vdW, a nonlocal van der Waals functional, with spin. DFT starts from a learned potential's guess (PET-MAD or PET-OMat) where that lies near the starting structure, and from the starting structure too where the guess goes far. A few collinear magnetic orders are tried wherever a moment survives, and the relaxation keeps the starting symmetry unless such an order lowers it. All this is at 0 K, for perfectly ordered crystals, without zero-point energy, spin–orbit coupling or a Hubbard U. VASP gives the energies, forces and stresses, and our own optimiser moves the atoms and the cell, with the stress corrected for the finite cutoff.", "caveats": ["It is sometimes given in P1, a subgroup of this structure's Cc."]}, "structure": {"cell": {"a": 7.791, "b": 10.439, "c": 12.814, "beta": 109.08}, "sites": [["K", "4a", 0, 0.0255, 0], ["K", "4a", 0.0647, 0.2805, 0.7679], ["As", "4a", 0.0133, 0.4303, 0.4476], ["As", "4a", 0.067, 0.3384, 0.1785], ["Se", "4a", 0.3066, 0.4877, 0.2105], ["Se", "4a", 0.3523, 0.2252, 0.0084], ["Se", "4a", 0.339, 0.0498, 0.7449], ["Se", "4a", 0.3722, 0.1346, 0.4797]], "relaxed_in": "optB88-vdW", "starting_structure": "a calculated one from the Materials Project", "before_relaxation": {"space_group": "Cc", "cell": {"a": 7.836, "b": 10.796, "c": 12.763, "beta": 107.81}, "sites": [["K", "4a", 0, 0.014, 0], ["K", "4a", 0.0596, 0.2744, 0.7615], ["As", "4a", 0.0119, 0.4261, 0.4442], ["As", "4a", 0.0746, 0.3511, 0.1783], ["Se", "4a", 0.3071, 0.4932, 0.2112], ["Se", "4a", 0.3431, 0.2189, 0.0012], ["Se", "4a", 0.3488, 0.0459, 0.7471], ["Se", "4a", 0.3921, 0.1241, 0.4842]]}}, "values": {"volume_Å3_per_atom": 30.78, "density_g_per_cm3": 3.67, "formation_energy_eV_per_atom": -0.649, "band_gap_eV": 1.37, "least_direct_gap_eV": 1.46, "magnetic_order": "none"}, "measured": ["Measured at an unlisted temperature: a = 7.750 Å, b = 10.576 Å, c = 12.627 Å and β = 107.87° (Sheldrick and Häusler, Zeitschrift für anorganische und allgemeine Chemie 561, 139, 1988; COD 1540955). The relaxed volume is the same. In the measured cell, the relaxed fractional coordinates put every atom within 0.12 Å of its measured place."], "notes_on_the_results": {"notes": ["Relaxed KAsSe₂: space group Cc, 16 atoms in the primitive cell, 30.78 Å³ per atom, 3.67 g/cm³", "Neighbours: K1 has 7 Se at 3.35 to 3.67 Å and 2 As at 3.66 and 3.92 Å [1 more As at 4.29 Å]. K2 has 7 Se at 3.19 to 3.61 Å and 2 As at 3.87 and 3.90 Å [2 more As at 4.14 Å]. As1 has 3 Se (1 at 2.34, 1 at 2.49 and 1 at 2.52 Å) and 1 K at 3.66 Å. As2 has 3 Se (1 at 2.36, 1 at 2.50 and 1 at 2.52 Å) and 2 K at 3.87 and 3.92 Å. Se1 and Se2 have 1 As at 2.34 to 2.36 Å and 4 K at 3.19 to 3.52 Å. Se3 and Se4 have 2 As at 2.49 to 2.52 Å (96° apart) and 3 K at 3.28 to 3.67 Å.", "Formation energy: −0.649 eV per atom, from bcc K (space group Im-3m), grey As (space group R-3m) and trigonal Se (space group P3_121).", "Magnetism: no moments survive from a start with parallel spins.", "Band gap (optB88-vdW): 1.37 eV, indirect, from a point near k = (0, 0.29, 0) to a point near k = (0.05, 1, −0.23). The least direct gap is 1.46 eV, at a point near k = (0.05, 1, −0.23). Here k is in the reciprocal axes of the conventional cell."]}, "run_times": {"this_calculation": ["The learned potential PET-MAD, first guess at the structure, which DFT may not use (16 atoms): 12 s on 4 vCPUs (Intel Xeon).", "VASP, optB88-vdW single point, 2 runs (16 atoms): 48 s (12 k-points, spin-polarised, light settings) and 88 s (45 k-points) on 32 vCPUs (AMD EPYC).", "The learned potential PET-OMat, finite-difference Hessian to precondition DFT's relaxation (16 atoms): 11 s on 4 vCPUs (AMD EPYC).", "VASP, optB88-vdW relaxation (16 atoms, 12 k-points, 5 steps): 3.3 min on 32 vCPUs (AMD EPYC).", "VASP, optB88-vdW single point with band energies (16 atoms, 24 k-points, bands at 133 k-points): 5.4 min on 32 vCPUs (AMD EPYC).", "Together these used 5.9 vCPU-hours."]}}